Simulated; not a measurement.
{"formula": "NbNiB3", "space_group": "Cmcm", "property": "plasma frequency and Fermi velocity", "method": {"name": "r²SCAN", "program": "The DFT code and BoltzTraP2 26.3.1", "known_error": "In our tests on 28 metals, its plasma frequencies missed the measured ones by 13% in the median and were mostly too high, most of all in the magnets Fe and FeSn, at 1.7 and 2.6 times the measured."}, "notes": ["BoltzTraP2 interpolated the bands from 1023 irreducible k-points. The sums over the Fermi surface are at 300 K, without spin–orbit coupling. The plasma frequency is Drude's, unscreened. All electrons are taken to have one mean free path λ, which isn't calculated. Correlations that make electrons heavier are left out.", "These are the figures of the magnetic order that is given, and can change much with that order."], "caution": "The crystal's structure or ground state is in some doubt; see the notes after the results.", "values": {"plasma_frequency_eV": 3.78, "rms_fermi_velocity_1e5_m_per_s": 3.12, "resistivity_times_mean_free_path_1e-16_ohm_m2": 14.1, "lowest_plasma_frequency_eV": 3.35, "highest_plasma_frequency_eV": 4.07, "resistivity_times_mean_free_path_along_best_axis_1e-16_ohm_m2": 12.8, "resistivity_times_mean_free_path_along_worst_axis_1e-16_ohm_m2": 15.9, "spin_polarisation_of_current_percent": -8}, "structure": {"cell": {"a": 3.225, "b": 17.903, "c": 3.054}, "sites": [["Nb", "4c", 0, 0.0756, 0.25], ["Ni", "4c", 0, 0.7934, 0.25], ["B", "4c", 0, 0.3717, 0.25], ["B", "4c", 0, 0.4749, 0.25], ["B", "4c", 0, 0.6788, 0.25]], "relaxed_in": "r²SCAN", "starting_structure": "a calculated one from the Open Quantum Materials Database"}, "ground_state": {"method": "r²SCAN", "program": "dft", "energy_above_hull_meV_per_atom": 41, "magnetic_order": "ferromagnetic", "kind_of_order_is_decided_in_this_method": false}, "notes_on_the_results": {"notes": ["The plasma frequency is 4.07 eV along c, 3.87 along a and 3.35 along b, with a root mean square of 3.78.", "The resistivity times λ is 12.8 × 10⁻¹⁶ Ω m² along c, 14.0 along a and 15.9 along b, with a harmonic mean of 14.1.", "The mean plasma frequency is 2.56 eV for the majority spin and 2.77 eV for the minority spin, which add in squares. In these sums the two spins have 0.10 and 0.39 states per eV and atom, with root-mean-square velocities of 4.61 and 2.58 × 10⁵ m/s. With one relaxation time, the current's spin polarisation is 8%, in favour of the minority spin.", "The remaining notes are on the crystal's structure and ground state.", "The magnetic order is undecided, since the lowest states are too close to rank with confidence. DFT often gives a metal weak moments that the real one lacks, so this one's may not be real."]}, "run_times": {"this_property": ["r²SCAN single point with band energies, 6 runs (10 atoms, 960 k-points, spin-polarised): from 13 s (bands at 320 k-points) to 18 s (bands at 511 k-points) on 16 vCPUs (AMD EPYC), summing to 98 s.", "BoltzTraP2, band interpolation and Boltzmann transport, 3 runs (10 atoms, 8 bands): from 7 s (160 irreducible k-points) to 12 s (1,023 irreducible k-points) on 4 vCPUs (Intel Xeon), summing to 28 s.", "Together these used 28 vCPU-minutes."]}}